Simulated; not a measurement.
{"material": "amorphous Hf₀.₆Y₀.₄O₁.₈ on Si", "family": "amorphous insulators on silicon, germanium and other cubic channels", "design": {"channel": "Si", "host": "Hf", "guest": "Y", "share": 0.4, "nitrogen": 0}, "what": "one periodic stack of amorphous Hf₀.₆Y₀.₄O₁.₈ and Si(001), with two interfaces", "formula": "Hf24Y16O88Si88", "method": "A stack is periodic, with two abrupt interfaces on Si(001), and has no native oxide, interlayer, hydrogen or fixed charge. The insulator has just enough extra anions to take the electrons of the faces' cut bonds. The insulator was melted and quenched between the faces by the learned potential PET-MAD, with every mass set to 25 u, under restraints that keep the channel whole, its back bonds free of anions, the anions apart and the film unpolarised. Then r²SCAN relaxed it for up to about eight steps at one k-point, with the channel's inner planes held, and lined up the two sides by the potentials at their atoms. The insulator's edges are medians over 6 cells of the glass alone, which PET-MAD quenched and r²SCAN relaxed. They are from PBE0 with 1/ε∞ of exact exchange, in one snapshot of PET-MAD's zero-point and 300 K vibrations. The channel's edges are HSE06's at r²SCAN's lattice, with the valence edge raised as spin–orbit coupling raises r²SCAN's. The code is our DFT code, but for the channel's lattice and spin–orbit shift and the glass's ε∞, which are VASP's.", "check_against_measurements": {"summary": "This method failed its check, against internal photoemission from one group on 12 channels and photoemission from seven groups on silicon. Between channels, a change in the insulator's conduction edge over the channel's valence edge was 0.68 eV off (root mean square), where 0.5 was allowed and predicting no change gives 0.70. A change of insulator was 0.69 eV off for electrons, against 0.64, and 0.87 for holes, against 0.92. Without silica, both were about twice as far off as predicting no change. Against internal photoemission, the conduction edges of insulators other than silica lay 0.5 eV too low on silicon, on average, and 0.5 eV too high on germanium. Barriers for holes were 0.7 eV too high on average, and Al₂O₃'s and HfO₂'s on silicon 0.9 to 2.3 eV too high. Nine of the alloy channels weren't compared, SiGe among them. The channel's gap, which the barrier for electrons subtracts, is unchecked, as are the density, the permittivity and the bonds.", "properties": {}}, "caveats": ["The potential feels no long-range field, and it sets where the ions near the interface end up, and so the interface's dipole. Melting eight pairs again in r²SCAN moved their mean barriers by up to 0.7 eV, and the standard errors leave that out.", "A stack has a gap if r²SCAN gives it over 0.3 eV at its one k-point. The others are averaged in, and the mean is unsound if they are the majority.", "By our own rule, a cell is partly crystallised if its cations' strongest Bragg peak is over half a perfect crystal's. Glassy ones have 0.15 to 0.4 of it, and some lie between.", "The hybrid's gaps of these glasses can miss those of real films by about 2 eV either way. Silica's is 9.9 eV against a measured 8.9 (Afanas'ev and Stesmans, 2000)."], "against_photoemission": "This very pair wasn't compared. In the check's HfO₂ on Si, the insulator's conduction edge over the channel's valence edge is 0.65 eV below the median of 3 series of measurements (whose values span 0.1 eV), and the barrier for holes is 1.12 eV above the median of 6 series of measurements (whose values span 0.6 eV). In the check's Hf₀.₇Si₀.₃O₂ on Si, the insulator's conduction edge over the channel's valence edge is 0.37 eV below the median of 2 series of measurements (whose values span 0.5 eV), and the barrier for holes is 1.20 eV above the median of 2 series of measurements (whose values span 0.6 eV). In the check's Hf₀.₉Si₀.₁O₂ on Si, the insulator's conduction edge over the channel's valence edge is 0.25 eV below one group's measured value, and the barrier for holes is 0.63 eV above one group's measured value. This design may miss by another amount.", "this_stack": {"electron_barrier_ev": 1.74, "hole_barrier_ev": 3.36, "r2scan_gap_at_one_k_point_ev": 1.074}, "mean_of_all_stacks": {"electron_barrier_ev": 1.6, "hole_barrier_ev": 3.505, "percent_with_a_gap": 100.0}, "partly_crystallised": false, "strongest_bragg_peak_of_the_cations": 0.348, "mean_atom_of_the_channel_faces": {"bonds_to_insulator_anions": 2.062, "bonds_to_insulator_cations": 0.0, "bonds_along_the_face": 0.0, "share_with_under_four_bonds": 0.0}, "largest_force_left_ev_angstrom": 0.308, "quench_ps": 13.8, "structure_from_learned_potential": {"lattice_angstrom": [[10.88, 0.0, 0.0], [0.0, 10.88, 0.0], [0.0, 0.0, 30.012]], "sites_fractional": [["Si", 0.0349, 0.0075, 0.4591], ["Si", 0.2432, 0.2145, 0.4592], ["Si", 0.0195, 0.4848, 0.4576], ["Si", 0.2306, 0.7165, 0.4501], ["Si", 0.522, 0.996, 0.4597], ["Si", 0.7852, 0.2788, 0.4568], ["Si", 0.5179, 0.5042, 0.4606], ["Si", 0.7243, 0.7086, 0.4506], ["Si", 0.1359, 0.3594, 0.4107], ["Si", 0.3857, 0.1131, 0.4122], ["Si", 0.1304, 0.8714, 0.4086], ["Si", 0.3813, 0.6129, 0.4094], ["Si", 0.6296, 0.3706, 0.4121], ["Si", 0.8812, 0.1185, 0.4147], ["Si", 0.6231, 0.8632, 0.4087], ["Si", 0.882, 0.6078, 0.4105], ["Si", 0.0001, 0.2448, 0.3649], ["Si", 0.2546, 0.9995, 0.3637], ["Si", 0.9961, 0.7478, 0.3645], ["Si", 0.2512, 0.4927, 0.3639], ["Si", 0.4995, 0.2486, 0.3655], ["Si", 0.7518, 0.9969, 0.366], ["Si", 0.4968, 0.7462, 0.3627], ["Si", 0.7499, 0.4964, 0.3634], ["Si", 0.125, 0.125, 0.3172], ["Si", 0.375, 0.375, 0.3172], ["Si", 0.125, 0.625, 0.3172], ["Si", 0.375, 0.875, 0.3172], ["Si", 0.625, 0.125, 0.3172], ["Si", 0.875, 0.375, 0.3172], ["Si", 0.625, 0.625, 0.3172], ["Si", 0.875, 0.875, 0.3172], ["Si", 0.0, 0.0, 0.2719], ["Si", 0.25, 0.25, 0.2719], ["Si", 0.0, 0.5, 0.2719], ["Si", 0.25, 0.75, 0.2719], ["Si", 0.5, 0.0, 0.2719], ["Si", 0.75, 0.25, 0.2719], ["Si", 0.5, 0.5, 0.2719], ["Si", 0.75, 0.75, 0.2719], ["Si", 0.125, 0.375, 0.2266], ["Si", 0.375, 0.125, 0.2266], ["Si", 0.125, 0.875, 0.2266], ["Si", 0.375, 0.625, 0.2266], ["Si", 0.625, 0.375, 0.2266], ["Si", 0.875, 0.125, 0.2266], ["Si", 0.625, 0.875, 0.2266], ["Si", 0.875, 0.625, 0.2266], ["Si", 0.0, 0.25, 0.1813], ["Si", 0.25, 0.0, 0.1813], ["Si", 0.0, 0.75, 0.1813], ["Si", 0.25, 0.5, 0.1813], ["Si", 0.5, 0.25, 0.1813], ["Si", 0.75, 0.0, 0.1813], ["Si", 0.5, 0.75, 0.1813], ["Si", 0.75, 0.5, 0.1813], ["Si", 0.125, 0.125, 0.1359], ["Si", 0.375, 0.375, 0.1359], ["Si", 0.125, 0.625, 0.1359], ["Si", 0.375, 0.875, 0.1359], ["Si", 0.625, 0.125, 0.1359], ["Si", 0.875, 0.375, 0.1359], ["Si", 0.625, 0.625, 0.1359], ["Si", 0.875, 0.875, 0.1359], ["Si", 0.9892, 0.0088, 0.0897], ["Si", 0.2428, 0.2592, 0.0899], ["Si", 0.9937, 0.5076, 0.0903], ["Si", 0.2437, 0.7566, 0.0921], ["Si", 0.4945, 0.0066, 0.0923], ["Si", 0.7476, 0.2522, 0.0883], ["Si", 0.4962, 0.5035, 0.0903], ["Si", 0.7465, 0.7556, 0.0894], ["Si", 0.118, 0.3875, 0.0436], ["Si", 0.3708, 0.1335, 0.0474], ["Si", 0.1168, 0.8851, 0.048], ["Si", 0.368, 0.6319, 0.0476], ["Si", 0.625, 0.3875, 0.0441], ["Si", 0.8679, 0.1263, 0.0385], ["Si", 0.6154, 0.8827, 0.0465], ["Si", 0.8733, 0.637, 0.0429], ["Si", 0.9779, 0.2797, 0.9971], ["Si", 0.2617, 0.9879, 0.0052], ["Si", 0.012, 0.7563, 0.9984], ["Si", 0.2162, 0.5477, 0.0019], ["Si", 0.5073, 0.2479, 0.0032], ["Si", 0.7044, 0.0228, 0.9959], ["Si", 0.4693, 0.7765, 0.0036], ["Si", 0.7702, 0.4929, 0.9981], ["Hf", 0.2712, 0.0177, 0.8966], ["Hf", 0.4189, 0.2544, 0.7184], ["O", 0.0016, 0.8799, 0.603], ["O", 0.4094, 0.6604, 0.5728], ["O", 0.999, 0.8211, 0.8554], ["O", 0.7621, 0.8081, 0.675], ["O", 0.3822, 0.4835, 0.8614], ["O", 0.5589, 0.2092, 0.5804], ["O", 0.3572, 0.8747, 0.9963], ["O", 0.757, 0.8977, 0.5669], ["Hf", 0.9911, 0.232, 0.8824], ["Y", 0.6785, 0.6757, 0.8106], ["O", 0.1013, 0.6693, 0.5691], ["Y", 0.8641, 0.9155, 0.8962], ["O", 0.4219, 0.6859, 0.7031], ["O", 0.5994, 0.8425, 0.767], ["Y", 0.2981, 0.3681, 0.9098], ["O", 0.1206, 0.6571, 0.9827], ["O", 0.0443, 0.2812, 0.687], ["O", 0.2199, 0.6266, 0.6635], ["O", 0.9395, 0.0772, 0.7012], ["Hf", 0.9663, 0.234, 0.7487], ["O", 0.1097, 0.1022, 0.7678], ["O", 0.3149, 0.0283, 0.8171], ["O", 0.1062, 0.8665, 0.7407], ["O", 0.434, 0.9246, 0.4948], ["O", 0.2286, 0.8795, 0.6717], ["Y", 0.4024, 0.5346, 0.6502], ["O", 0.934, 0.2869, 0.8159], ["O", 0.4836, 0.5801, 0.7909], ["O", 0.9844, 0.6487, 0.6578], ["Hf", 0.7313, 0.4349, 0.7258], ["O", 0.5183, 0.1007, 0.7558], ["O", 0.5396, 0.3941, 0.6976], ["O", 0.0985, 0.0986, 0.6359], ["O", 0.5956, 0.2712, 0.8572], ["O", 0.7292, 0.7828, 0.8763], ["Hf", 0.8043, 0.5176, 0.8882], ["O", 0.9819, 0.566, 0.9001], ["O", 0.8311, 0.3395, 0.8862], ["O", 0.3823, 0.2971, 0.7856], ["Y", 0.0813, 0.4884, 0.6959], ["O", 0.2892, 0.4133, 0.5915], ["O", 0.1423, 0.3337, 0.8602], ["O", 0.055, 0.458, 0.5126], ["O", 0.803, 0.6205, 0.5784], ["Y", 0.9128, 0.7796, 0.5446], ["O", 0.7447, 0.4763, 0.6592], ["O", 0.471, 0.4593, 0.5113], ["Hf", 0.6338, 0.3044, 0.6374], ["O", 0.7345, 0.5477, 0.9504], ["O", 0.7904, 0.2942, 0.6031], ["O", 0.8975, 0.3784, 0.4658], ["Hf", 0.9156, 0.1849, 0.6396], ["O", 0.4501, 0.289, 0.9555], ["O", 0.2317, 0.8422, 0.8804], ["O", 0.2092, 0.0392, 0.9581], ["O", 0.7919, 0.7671, 0.4918], ["Y", 0.5397, 0.1494, 0.9078], ["Hf", 0.2419, 0.7367, 0.7234], ["Hf", 0.3834, 0.8318, 0.5483], ["O", 0.595, 0.0115, 0.8505], ["O", 0.0291, 0.242, 0.9477], ["Hf", 0.7578, 0.2231, 0.827], ["O", 0.2493, 0.8964, 0.5849], ["O", 0.5486, 0.9248, 0.6795], ["O", 0.1132, 0.0899, 0.8616], ["Hf", 0.4139, 0.3054, 0.5584], ["O", 0.6715, 0.3592, 0.7832], ["O", 0.4426, 0.9773, 0.9179], ["Y", 0.3861, 0.013, 0.6411], ["O", 0.9141, 0.4288, 0.7406], ["O", 0.7069, 0.9623, 0.945], ["O", 0.1316, 0.6072, 0.4627], ["O", 0.6227, 0.0719, 0.4868], ["O", 0.1283, 0.3335, 0.7712], ["O", 0.3102, 0.171, 0.5951], ["O", 0.2797, 0.7367, 0.5015], ["Hf", 0.2236, 0.2164, 0.8119], ["Hf", 0.519, 0.4148, 0.8223], ["O", 0.8009, 0.1342, 0.7717], ["O", 0.2918, 0.3759, 0.6827], ["Y", 0.0981, 0.0302, 0.5649], ["Hf", 0.5713, 0.8455, 0.9037], ["Hf", 0.3576, 0.6584, 0.8304], ["O", 0.2814, 0.1329, 0.6938], ["O", 0.5261, 0.7423, 0.9552], ["Hf", 0.1214, 0.7587, 0.6246], ["O", 0.5045, 0.9209, 0.5902], ["O", 0.6984, 0.6178, 0.7347], ["Hf", 0.8031, 0.6396, 0.6441], ["O", 0.6351, 0.5267, 0.8579], ["O", 0.6191, 0.6131, 0.478], ["Y", 0.9204, 0.3419, 0.5473], ["O", 0.6092, 0.6905, 0.6319], ["O", 0.5336, 0.4347, 0.602], ["O", 0.1363, 0.1141, 0.4796], ["O", 0.8699, 0.3817, 0.99], ["Y", 0.1401, 0.9131, 0.8103], ["O", 0.61, 0.1411, 0.9846], ["O", 0.3449, 0.1884, 0.8799], ["O", 0.485, 0.7788, 0.8506], ["Y", 0.692, 0.0727, 0.7117], ["Hf", 0.6687, 0.8932, 0.623], ["Y", 0.5984, 0.5901, 0.5616], ["Hf", 0.0897, 0.7105, 0.8959], ["Y", 0.2241, 0.553, 0.5346], ["O", 0.3114, 0.79, 0.7839], ["Hf", 0.4886, 0.9683, 0.8], ["O", 0.0061, 0.9362, 0.506], ["O", 0.2725, 0.5057, 0.9559], ["O", 0.7557, 0.2643, 0.5101], ["Y", 0.0381, 0.4936, 0.8095], ["O", 0.979, 0.8134, 0.9488], ["O", 0.7682, 0.2587, 0.6919], ["Hf", 0.1972, 0.2703, 0.6359], ["O", 0.1418, 0.5997, 0.7509], ["O", 0.7456, 0.0634, 0.6365], ["O", 0.1766, 0.6208, 0.8457], ["O", 0.8537, 0.5757, 0.8241], ["Hf", 0.1191, 0.0228, 0.7025], ["O", 0.9293, 0.138, 0.569], ["O", 0.0436, 0.3303, 0.6068], ["O", 0.3089, 0.2667, 0.5044], ["Hf", 0.5901, 0.7554, 0.7072], ["O", 0.8518, 0.1048, 0.8718], ["O", 0.524, 0.1718, 0.6699], ["Y", 0.7166, 0.1018, 0.5504]]}, "structure_after_r2scan": {"lattice_angstrom": [[10.88, 0.0, 0.0], [0.0, 10.88, 0.0], [0.0, 0.0, 30.012]], "sites_fractional": [["Si", 0.0339, 0.0117, 0.4553], ["Si", 0.2443, 0.214, 0.4562], ["Si", 0.0239, 0.4853, 0.4554], ["Si", 0.2308, 0.7195, 0.4472], ["Si", 0.5304, 0.9983, 0.4583], ["Si", 0.7852, 0.2887, 0.4563], ["Si", 0.5075, 0.4984, 0.4534], ["Si", 0.724, 0.7052, 0.4497], ["Si", 0.1368, 0.3585, 0.409], ["Si", 0.3889, 0.1121, 0.4116], ["Si", 0.1296, 0.8737, 0.4065], ["Si", 0.3772, 0.6155, 0.4059], ["Si", 0.629, 0.368, 0.4092], ["Si", 0.8791, 0.1239, 0.4147], ["Si", 0.6278, 0.8631, 0.4085], ["Si", 0.884, 0.6103, 0.4098], ["Si", 0.9995, 0.2454, 0.364], ["Si", 0.2561, 0.0007, 0.3629], ["Si", 0.9959, 0.7483, 0.3634], ["Si", 0.249, 0.4926, 0.3621], ["Si", 0.499, 0.2468, 0.3639], ["Si", 0.7528, 0.9984, 0.3655], ["Si", 0.4991, 0.7485, 0.362], ["Si", 0.7508, 0.498, 0.3627], ["Si", 0.125, 0.125, 0.3172], ["Si", 0.375, 0.375, 0.3172], ["Si", 0.125, 0.625, 0.3172], ["Si", 0.375, 0.875, 0.3172], ["Si", 0.625, 0.125, 0.3172], ["Si", 0.875, 0.375, 0.3172], ["Si", 0.625, 0.625, 0.3172], ["Si", 0.875, 0.875, 0.3172], ["Si", 0.0, 0.0, 0.2719], ["Si", 0.25, 0.25, 0.2719], ["Si", 0.0, 0.5, 0.2719], ["Si", 0.25, 0.75, 0.2719], ["Si", 0.5, 0.0, 0.2719], ["Si", 0.75, 0.25, 0.2719], ["Si", 0.5, 0.5, 0.2719], ["Si", 0.75, 0.75, 0.2719], ["Si", 0.125, 0.375, 0.2266], ["Si", 0.375, 0.125, 0.2266], ["Si", 0.125, 0.875, 0.2266], ["Si", 0.375, 0.625, 0.2266], ["Si", 0.625, 0.375, 0.2266], ["Si", 0.875, 0.125, 0.2266], ["Si", 0.625, 0.875, 0.2266], ["Si", 0.875, 0.625, 0.2266], ["Si", 0.0, 0.25, 0.1813], ["Si", 0.25, 0.0, 0.1813], ["Si", 0.0, 0.75, 0.1813], ["Si", 0.25, 0.5, 0.1813], ["Si", 0.5, 0.25, 0.1813], ["Si", 0.75, 0.0, 0.1813], ["Si", 0.5, 0.75, 0.1813], ["Si", 0.75, 0.5, 0.1813], ["Si", 0.125, 0.125, 0.1359], ["Si", 0.375, 0.375, 0.1359], ["Si", 0.125, 0.625, 0.1359], ["Si", 0.375, 0.875, 0.1359], ["Si", 0.625, 0.125, 0.1359], ["Si", 0.875, 0.375, 0.1359], ["Si", 0.625, 0.625, 0.1359], ["Si", 0.875, 0.875, 0.1359], ["Si", 0.9908, 0.008, 0.0891], ["Si", 0.2433, 0.2584, 0.0893], ["Si", 0.9956, 0.5063, 0.0895], ["Si", 0.2441, 0.7566, 0.0919], ["Si", 0.4947, 0.0059, 0.0921], ["Si", 0.7472, 0.2525, 0.0878], ["Si", 0.4969, 0.5029, 0.0901], ["Si", 0.7475, 0.7548, 0.0893], ["Si", 0.1193, 0.3854, 0.0416], ["Si", 0.3707, 0.1319, 0.0464], ["Si", 0.1204, 0.8862, 0.0465], ["Si", 0.3671, 0.63, 0.0474], ["Si", 0.6254, 0.388, 0.0427], ["Si", 0.8686, 0.1263, 0.0375], ["Si", 0.6157, 0.8812, 0.0462], ["Si", 0.8743, 0.6364, 0.0422], ["Si", 0.9777, 0.2791, 0.9952], ["Si", 0.2668, 0.9863, 0.0024], ["Si", 0.0153, 0.7546, 0.9983], ["Si", 0.2185, 0.546, 0.0001], ["Si", 0.5072, 0.2466, 0.0028], ["Si", 0.7031, 0.0231, 0.9962], ["Si", 0.4692, 0.7739, 0.0041], ["Si", 0.773, 0.4927, 0.9968], ["Hf", 0.2792, 0.0177, 0.892], ["Hf", 0.4156, 0.2628, 0.7156], ["O", 0.0028, 0.8853, 0.5983], ["O", 0.4135, 0.6601, 0.5691], ["O", 0.0061, 0.8263, 0.8558], ["O", 0.7463, 0.7845, 0.6703], ["O", 0.3808, 0.4907, 0.8605], ["O", 0.5566, 0.2124, 0.578], ["O", 0.3639, 0.8754, 0.9908], ["O", 0.772, 0.9146, 0.5638], ["Hf", 0.9918, 0.233, 0.8798], ["Y", 0.6802, 0.686, 0.8117], ["O", 0.1027, 0.678, 0.5637], ["Y", 0.8721, 0.92, 0.8979], ["O", 0.4276, 0.692, 0.6966], ["O", 0.6039, 0.8579, 0.7668], ["Y", 0.2979, 0.3702, 0.9083], ["O", 0.1218, 0.6553, 0.9816], ["O", 0.0454, 0.2846, 0.6858], ["O", 0.2171, 0.6325, 0.6596], ["O", 0.9393, 0.0819, 0.699], ["Hf", 0.9644, 0.2371, 0.7472], ["O", 0.1126, 0.1053, 0.7652], ["O", 0.3209, 0.028, 0.8148], ["O", 0.1092, 0.871, 0.7375], ["O", 0.444, 0.9267, 0.4941], ["O", 0.2299, 0.8861, 0.6683], ["Y", 0.3961, 0.537, 0.6441], ["O", 0.9329, 0.282, 0.814], ["O", 0.4833, 0.5927, 0.7916], ["O", 0.9814, 0.652, 0.6494], ["Hf", 0.727, 0.4414, 0.7254], ["O", 0.5128, 0.1083, 0.7502], ["O", 0.5348, 0.3998, 0.6949], ["O", 0.0955, 0.105, 0.6326], ["O", 0.5988, 0.2941, 0.86], ["O", 0.7339, 0.7948, 0.8757], ["Hf", 0.8066, 0.5175, 0.8868], ["O", 0.9848, 0.569, 0.8969], ["O", 0.8349, 0.3413, 0.8841], ["O", 0.3815, 0.3023, 0.7833], ["Y", 0.0729, 0.495, 0.6907], ["O", 0.2878, 0.4174, 0.588], ["O", 0.144, 0.3351, 0.858], ["O", 0.0651, 0.4534, 0.5093], ["O", 0.8227, 0.566, 0.5684], ["Y", 0.9167, 0.7879, 0.539], ["O", 0.7325, 0.4888, 0.6582], ["O", 0.4632, 0.458, 0.5049], ["Hf", 0.6285, 0.3123, 0.6348], ["O", 0.7388, 0.5505, 0.949], ["O", 0.7855, 0.2986, 0.6017], ["O", 0.894, 0.3927, 0.4643], ["Hf", 0.9136, 0.1908, 0.6367], ["O", 0.4476, 0.2887, 0.9552], ["O", 0.2455, 0.8362, 0.8765], ["O", 0.2203, 0.0367, 0.954], ["O", 0.763, 0.7437, 0.4993], ["Y", 0.5429, 0.1606, 0.9063], ["Hf", 0.2419, 0.7396, 0.7196], ["Hf", 0.388, 0.8331, 0.5462], ["O", 0.6175, 0.0636, 0.8393], ["O", 0.0296, 0.2411, 0.9456], ["Hf", 0.7496, 0.2175, 0.826], ["O", 0.2507, 0.8996, 0.581], ["O", 0.5552, 0.9264, 0.6762], ["O", 0.1199, 0.0891, 0.859], ["Hf", 0.4111, 0.3066, 0.5553], ["O", 0.6648, 0.3599, 0.7812], ["O", 0.4584, 0.9794, 0.9082], ["Y", 0.3901, 0.019, 0.6384], ["O", 0.9104, 0.4318, 0.738], ["O", 0.7084, 0.9592, 0.9453], ["O", 0.1305, 0.6115, 0.4607], ["O", 0.6326, 0.0781, 0.4837], ["O", 0.1273, 0.3377, 0.7696], ["O", 0.3067, 0.175, 0.5923], ["O", 0.284, 0.7418, 0.4979], ["Hf", 0.2235, 0.2216, 0.8093], ["Hf", 0.5192, 0.4259, 0.8219], ["O", 0.7969, 0.142, 0.7677], ["O", 0.29, 0.3822, 0.6787], ["Y", 0.098, 0.0399, 0.5613], ["Hf", 0.5773, 0.8376, 0.9078], ["Hf", 0.3586, 0.6719, 0.8317], ["O", 0.2794, 0.1397, 0.6905], ["O", 0.5266, 0.7308, 0.9562], ["Hf", 0.1235, 0.7662, 0.6195], ["O", 0.5071, 0.927, 0.5878], ["O", 0.6906, 0.6207, 0.7388], ["Hf", 0.8043, 0.6303, 0.6315], ["O", 0.6372, 0.5379, 0.8573], ["O", 0.6119, 0.605, 0.4686], ["Y", 0.9105, 0.3762, 0.5482], ["O", 0.6498, 0.7071, 0.6014], ["O", 0.5331, 0.4404, 0.5971], ["O", 0.1373, 0.1139, 0.4761], ["O", 0.8706, 0.3812, 0.9861], ["Y", 0.1428, 0.9127, 0.8075], ["O", 0.6096, 0.1407, 0.9826], ["O", 0.3498, 0.1906, 0.8776], ["O", 0.4966, 0.7881, 0.8502], ["Y", 0.6908, 0.0821, 0.7072], ["Hf", 0.6722, 0.892, 0.6174], ["Y", 0.6095, 0.5827, 0.5481], ["Hf", 0.0947, 0.7104, 0.8952], ["Y", 0.2281, 0.5577, 0.531], ["O", 0.3081, 0.7858, 0.781], ["Hf", 0.4991, 0.9897, 0.7986], ["O", 0.0014, 0.9403, 0.5021], ["O", 0.2742, 0.5128, 0.9527], ["O", 0.7499, 0.2845, 0.5095], ["Y", 0.0384, 0.4986, 0.807], ["O", 0.9838, 0.8127, 0.9485], ["O", 0.7622, 0.2683, 0.6888], ["Hf", 0.1939, 0.2757, 0.6333], ["O", 0.1357, 0.6053, 0.7455], ["O", 0.7523, 0.0662, 0.6344], ["O", 0.1758, 0.6246, 0.8427], ["O", 0.8541, 0.579, 0.8227], ["Hf", 0.1195, 0.0294, 0.6997], ["O", 0.9326, 0.1518, 0.5665], ["O", 0.0398, 0.3464, 0.6075], ["O", 0.3081, 0.2644, 0.5019], ["Hf", 0.592, 0.7634, 0.7102], ["O", 0.8559, 0.1047, 0.8706], ["O", 0.5197, 0.1778, 0.6663], ["Y", 0.7228, 0.1151, 0.5487]]}, "definitions": "The barrier for holes is the channel's valence edge less the insulator's, and that for electrons is the insulator's conduction edge less the channel's. By our own rule, the glass's valence edge passes over one filled level for every 20 anions, which in oxides usually puts it 0.2 to 0.7 eV under the highest, and with nitrogen can put it further. Its conduction edge passes over up to as many empty levels that are spread over fewer than ten atoms.", "run_times": ["r²SCAN and HSE06 on the channel's crystal in our DFT code (8 atoms): 26 s on 16 vCPUs (Intel Xeon).", "melt, quench and vibrations of the glass with PET-MAD, 6 runs (98 atoms): 840 to 2,574 s each on 4 vCPUs (AMD EPYC, Intel Xeon).", "r²SCAN relaxation of the glass in our DFT code, 6 runs (98 atoms): 110 to 1,325 s each on 16 vCPUs (AMD EPYC, Intel Xeon).", "levels of the glass in our DFT code, once with HSE06 and twice with dielectric-dependent PBE0, 6 runs (98 atoms): 412 to 1,794 s each on 16 vCPUs (AMD EPYC, Intel Xeon).", "melt and quench of the insulator on the channel with PET-MAD, 10 runs (216 atoms): 438 to 1,717 s each on 16 vCPUs (AMD EPYC, Intel Xeon).", "r²SCAN relaxation of the stack in our DFT code, 10 runs (216 atoms): 121 to 607 s each on 16 vCPUs (AMD EPYC, Intel Xeon)."]}